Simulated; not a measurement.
{"formula": "Zr3Bi2Te", "space_group": "Cmcm", "property": "electric field gradients and quadrupole couplings", "method": {"name": "r²SCAN", "program": "dft", "known_error": "In our tests on 74 crystals, 83 quadrupole couplings of various elements lay typically 10% from the measured ones, and within 25% four times in five, though small ones can be far off."}, "notes": ["The gradients are for atoms at rest. Vzz is the tensor's principal value of largest size. A coupling is the size of eQVzz/h, for the isotope's tabulated quadrupole moment Q (Stone, IAEA, INDC(NDS)-0833, 2021, and for Bi arXiv:2503.19488). A site's number counts its element's sites in the structure's order. The gradients are calculated with harder PAW data than usual, which can change the gradients at elements other than Bi by about a tenth.", "Spin–orbit coupling is left out, which can move the gradients at and beside Bi and Te. In our tests it moved some heavy elements' by next to nothing, and Bi's in Bi₂Se₃ by over half."], "caution": "Some of these results are doubtful; see the notes after them.", "values": {"sites": {"Zr1": {"Vzz_1e21_V_per_m2": 4.46, "asymmetry": 0.64, "isotope": "91Zr", "quadrupole_coupling_size_MHz": 19.0, "highest_NQR_line_MHz": 5.33}, "Zr2": {"Vzz_1e21_V_per_m2": 3.06, "asymmetry": 0.63, "isotope": "91Zr", "quadrupole_coupling_size_MHz": 13.0, "highest_NQR_line_MHz": 3.66}, "Bi": {"Vzz_1e21_V_per_m2": -29.5, "asymmetry": 0.81, "Vzz_axis": "at 16° to its shortest bond (to Zr)", "isotope": "209Bi", "quadrupole_coupling_size_MHz": 301, "highest_NQR_line_MHz": 47.4}, "Te": {"Vzz_1e21_V_per_m2": 4.53, "asymmetry": 0.31}}}, "structure": {"cell": {"a": 3.873, "b": 10.672, "c": 14.38}, "sites": [["Zr", "4c", 0, 0.1143, 0.25], ["Zr", "8f", 0, 0.4286, 0.1093], ["Bi", "8f", 0, 0.1397, 0.0494], ["Te", "4c", 0, 0.8289, 0.25]], "relaxed_in": "r²SCAN", "starting_structure": "a calculated one, made by putting other elements into a structure from the Materials Project or the Crystallography Open Database and relaxing it with the learned potential PET-OMat"}, "ground_state": {"method": "r²SCAN", "program": "dft", "energy_above_hull_meV_per_atom": 2, "magnetic_order": "none"}, "notes_on_the_results": {"notes": ["By Löwdin's projections, Bi's p orbital along the axis of Vzz holds 1.26 electrons, and the two across it 1.14 each on average. These counts move charge from anions to cations, so they compare only between sites with like neighbours, and to about 0.03 electron. In our tests an imbalance of under 0.2 electron followed the gradient poorly.", "At Zr1, Zr2 and Te, a coarser mesh of k-points may change the gradient by up to a quarter, or by 0.04 × 10²¹ V/m² where it is small.", "Where the asymmetry is near 1, Vzz's sign and axis say little."]}, "run_times": {"this_property": ["r²SCAN single point with electric field gradients, 2 runs (12 atoms, 800 eV cutoff): 34 s (300 k-points) and 53 s (648 k-points) on 16 vCPUs (AMD EPYC).", "r²SCAN single point (12 atoms, 300 k-points): 19 s on 16 vCPUs (AMD EPYC).", "Together these used 28 vCPU-minutes."]}}